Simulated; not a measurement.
{"formula": "Cs(NH3)NH2", "space_group": "Pnma", "property": "Seebeck coefficient against doping and temperature", "of": {"carriers": "holes"}, "method": {"name": "Boltzmann equation at a constant relaxation time, on HSE06's bands with spin–orbit coupling, as our own script fitted them to its levels and r²SCAN's", "program": "The DFT code and BoltzTraP2 26.3.1", "known_error": "In our only tests with gaps over 1 eV in r²SCAN, on three oxides and TiCoSb, whose gaps reach 2.2 eV, it fell short of all 14 measured coefficients, typically by a third. Our checks add no k-points between the lines that a note describes, so a value can occasionally be off by several times what they show, above all where many bands cross near an edge, as in a supercell."}, "notes": ["Each mass is that of one parabolic band with as many holes and the same conductivity or Seebeck coefficient.", "The values without an axis are for grains of all orientations side by side.", "While one sign of carrier conducts, the coefficient depends on how the relaxation time changes with energy, and not on its length. The second set of values has scattering in proportion to the density of states, which in doped crystals missed measurements by more, nearly always falling short, and sometimes had the wrong sign.", "Doping only moves the Fermi level in the static crystal's bands, which is crude at 10²¹ per cm³. Phonon drag and polarons are left out, and whether the crystal can be so doped or so heated isn't calculated.", "The remaining notes are on the crystal's structure and ground state.", "The gap in r²SCAN is typically 20 to 30% too narrow, by our tests."], "caution": "Some of these results are doubtful; see the notes after them.", "values": {"net_doping_per_cm3": [1e+18, 1e+19, 1e+20, 1e+21], "seebeck_coefficient_microvolt_per_K": {"300 K": [790, 592, 393, 196], "600 K": [825, 627, 428, 227], "900 K": [838, 640, 441, 239]}, "seebeck_coefficient_with_scattering_by_density_of_states_microvolt_per_K": {"300 K": [791, 593, 396, 210], "600 K": [832, 634, 435, 234], "900 K": [840, 642, 443, 240]}, "seebeck_coefficient_by_axis_microvolt_per_K": {"a": {"300 K": [808, 610, 412, 218], "600 K": [857, 659, 460, 260], "900 K": [865, 667, 468, 266]}, "b": {"300 K": [786, 588, 390, 193], "600 K": [821, 622, 424, 222], "900 K": [833, 634, 436, 234]}, "c": {"300 K": [793, 594, 396, 195], "600 K": [824, 625, 426, 225], "900 K": [838, 640, 441, 240]}}, "conductivity_over_relaxation_time_1e18_per_ohm_m_s": {"300 K": [0.0035, 0.035, 0.35, 3.3], "600 K": [0.0028, 0.028, 0.27, 2.6], "900 K": [0.0022, 0.022, 0.22, 2.1]}, "conductivity_over_relaxation_time_by_axis_1e18_per_ohm_m_s": {"a": {"300 K": [0.0009, 0.009, 0.09, 0.87], "600 K": [0.00089, 0.0089, 0.089, 0.89], "900 K": [0.00083, 0.0083, 0.083, 0.82]}, "b": {"300 K": [0.007, 0.07, 0.69, 6.5], "600 K": [0.0054, 0.054, 0.53, 5.1], "900 K": [0.0042, 0.042, 0.42, 4.0]}, "c": {"300 K": [0.0025, 0.025, 0.25, 2.4], "600 K": [0.002, 0.02, 0.2, 1.9], "900 K": [0.0016, 0.016, 0.16, 1.5]}}, "fermi_level_below_the_valence_band_top_eV": {"300 K": [-0.18, -0.12, -0.06, 0.0], "600 K": [-0.41, -0.29, -0.17, -0.05], "900 K": [-0.65, -0.47, -0.29, -0.1]}, "conductivity_mass_in_electron_masses": {"300 K": [8.1, 8.1, 8.2, 8.7], "600 K": [10, 10, 10, 11], "900 K": [13, 13, 13, 13]}, "seebeck_mass_in_electron_masses": {"300 K": [9.9, 9.9, 9.9, 9.3], "600 K": [6.5, 6.5, 6.5, 6.0], "900 K": [4.8, 4.8, 4.8, 4.5]}, "highest_power_factor_over_relaxation_time_1e10_W_per_m_K2_s": {"300 K": 12, "600 K": 14, "900 K": 12}, "doping_at_that_power_factor_per_cm3": {"300 K": 1e+21, "600 K": 1e+21, "900 K": 1e+21}, "seebeck_coefficient_at_that_power_factor_microvolt_per_K": {"300 K": 196, "600 K": 227, "900 K": 239}, "gap_of_these_bands_eV": 3.93}, "structure": {"cell": {"a": 7.167, "b": 5.336, "c": 9.915}, "sites": [["Cs", "4c", 0.2205, 0.25, 0.071], ["N", "4c", 0.1426, 0.25, 0.376], ["N", "4c", 0.4945, 0.25, 0.7398], ["H", "4c", 0.1252, 0.25, 0.4784], ["H", "4c", 0.1362, 0.25, 0.756], ["H", "4c", 0.2849, 0.25, 0.3667], ["H", "8d", 0.0488, 0.5933, 0.2928]], "relaxed_in": "r²SCAN", "starting_structure": "a calculated one from the Materials Project"}, "ground_state": {"method": "r²SCAN", "program": "dft", "energy_above_hull_meV_per_atom": 0, "magnetic_order": "none"}, "notes_on_the_results": {"notes": ["The holes are so heavy that they may hop rather than move in bands, which the calculation assumes.", "The bands are r²SCAN's, corrected by a fit to HSE06's own levels at 40 k-points. Near the edges the fit misses a point that is left out of it by about 1 meV, on average.", "The bands have a gap of 3.93 eV, against a gap of 3.14 eV in r²SCAN with spin–orbit coupling.", "Within 0.3 eV of their top, the valence bands have maxima at the zone-boundary point k = (0.5, 0, 0) (one valley), at a point near k = (0.02, 0.28, 0) (2 valleys, 0.01 eV lower), at the zone-boundary point k = (0, 0, 0.5) (one valley, 0.02 eV lower), at Γ (one valley, 0.12 eV lower) and further off at other points. Here k is in the reciprocal axes of the conventional cell. Valleys with a barrier of under 15 meV between them count as one. Where two bands cross, the interpolation can make the crossing look like a valley.", "The sums count the calculated bands' states within 1.2 eV of the band edges, with BoltzTraP2's limit on the Fermi function's argument (fd._FD_XMAX) set to 60. For the second set, our script finds the mean squared velocity at each energy in bins of 0.005 meV, on up to eight randomly shifted k-meshes.", "BoltzTraP2 interpolated the bands from 289 k-points that symmetry leaves distinct, and misses further points near the edges by about 1 meV. The crystal's lattice planes lie up to 9.9 Å apart, so each k-point near a band edge was put on a line of 12 across the zone, at right angles to those planes. As a check, the sums were repeated with lines of half as many, and with a Fourier series that is smoother from one line to the next, each time with other random shifts. That changes the given tables of Seebeck coefficients and conductivities by 4% or less, with a coefficient's size taken as at least 86 μV/K and at most 500.", "The highest power factor is sought among the dopings of 10¹⁷ to 10²¹ per cm³ that give the coefficient the carriers' own sign, and leave the Fermi level within 0.5 eV of the gap. At 300, 600 and 900 K it is still rising at one of those limits.", "The remaining notes are on the crystal's structure and ground state.", "Learned potentials relaxed some other structures of this formula and put them higher, and DFT didn't calculate them, so one may still be lower."]}, "run_times": {"this_property": ["r²SCAN+SOC single point with band energies, 4 runs (32 atoms, 36 k-points): from 28 s (bands at 84 k-points) to 47 s (bands at 27 k-points) on 16 vCPUs, summing to 2.2 min.", "Gaussian-process model of a hybrid's correction to the bands, 3 runs: 1 to 2 s each on 4 vCPUs (AMD EPYC), summing to 5 s.", "HSE06+SOC single point with band energies, 2 runs (32 atoms, 12 k-points, light settings): 85 s (bands at 15 k-points) and 6.2 min (bands at 19 k-points) on 16 vCPUs.", "r²SCAN+SOC single point with band energies, 2 runs (32 atoms, 36 k-points, bands at 94 k-points): 83 to 90 s each on 16 vCPUs (Intel Xeon).", "BoltzTraP2, band interpolation and Boltzmann transport, 3 runs (32 atoms, 6 bands): from 7 s to 9 s (both of those: 289 irreducible k-points) on 4 vCPUs (Intel Xeon), summing to 23 s.", "BoltzTraP2, band interpolation and search for valleys (32 atoms, 6 bands, 107 irreducible k-points): 2 s on 4 vCPUs (Intel Xeon).", "Together these used 3.4 vCPU-hours."]}}